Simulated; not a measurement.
{"formula": "CaMgGe2O6", "space_group": "C2/c", "property": "point defect", "of": {"defect": "interstitial H"}, "method": {"name": "HSE06 supercell at one k-point, with the atoms held where r²SCAN left them after a search in PBEsol, and corrected for its size", "program": "VASP 6.6.1, with our DFT code for the band gap and the permittivities, and pydefect 0.10.1 for the correction", "known_error": "Hydrogen's levels were 0.09 eV from measured ones on average in eight semiconductors, though in wide gaps it came out deep where a shallow state is also seen."}, "notes": ["Charges from +1 to −1 were calculated, in a supercell of 80 atoms whose images lie 10.1 Å apart. There, at one mean-value k-point, away from Γ, VASP relaxed eleven defect structures with PBEsol, and then, with r²SCAN, the best at each charge that the defect held. A relaxation stops, often at its first step in the second functional, once it is predicted to gain under 4 meV more in the first or 8 meV in the second, and that gain is counted. One that runs out of steps may have up to 50 meV left. The size correction (after Kumagai and Oba) uses a static permittivity of 8.4 to 9.5 by axis.", "Only its likeliest places were calculated, so a lower one may have been missed. Only the nearest neighbours are listed, so longer bonds may be left out.", "The remaining notes are on the crystal's structure and ground state.", "The gap in r²SCAN is typically 20 to 30% too narrow, by our tests."], "caution": "Some of these results are doubtful; see the notes after them.", "structure": {"cell": {"a": 10.124, "b": 8.95, "c": 5.432, "beta": 105.28}, "sites": [["Ca", "4e", 0, 0.1949, 0.25], ["Mg", "4e", 0, 0.5886, 0.25], ["Ge", "8f", 0.2156, 0.0991, 0.7727], ["O", "8f", 0.1081, 0.4089, 0.1333], ["O", "8f", 0.1355, 0.2633, 0.6591], ["O", "8f", 0.1411, 0.0286, 0.0144]], "relaxed_in": "r²SCAN", "starting_structure": "a calculated one from the Materials Cloud three-dimensional crystals database, as copied in the data set Massive Atomic Diversity"}, "values": {"host_band_gap_eV": 5.17, "stable_charges": [1, -1], "transition_levels": [{"charges": "+1/-1", "above_valence_band_eV": 4.27, "below_conduction_band_eV": 0.9}]}, "ground_state": {"method": "r²SCAN", "program": "our DFT code", "energy_above_hull_meV_per_atom": 0, "magnetic_order": "none"}, "notes_on_the_results": {"notes": ["VASP then ran HSE06 on four of the defect's structures and on the perfect cell, with the atoms held. Those are the states that were stable in r²SCAN or might become so, and the hybrid hasn't tested any other charge. The valence-band top is the perfect cell's highest level, moved by r²SCAN's step from its k-point to the true top, and the gap of 5.2 eV is HSE06's by our DFT code.", "As the Fermi level rises through the gap, the defect's charge goes from +1 to −1. (+1/−1) lies 4.27 eV above the valence-band top and 0.90 eV below the conduction-band bottom. It takes more than one electron at once (negative U), and there the charge 0 lies 0.83 eV higher by a hydrogen-like estimate.", "Counting from the valence-band top, the study from r²SCAN's energies, in the same gap, has (+1/−1) at 4.16 eV.", "At a charge of +1, it has 1 O at 0.99 Å. At a charge of −1, it has 2 Ge at 1.64 Å.", "HSE06 often makes so wide a gap too narrow, by a few tenths of an eV or, in the widest, by over 2 eV, so levels may lie further from one edge or both than is given, and one just inside the true gap may be missed."]}, "run_times": {"this_property": ["Our DFT code, r²SCAN single point (20 atoms, 48 k-points): 13 s on 4 vCPUs (AMD EPYC).", "Our DFT code, HSE06 single point with band energies (20 atoms, 30 k-points, bands at 1 k-point): 58 s on 16 vCPUs (AMD EPYC).", "Our DFT code, r²SCAN single point with band energies (20 atoms, 90 k-points, bands at 4 k-points): 18 s on 4 vCPUs (AMD EPYC).", "Our DFT code, r²SCAN DFPT Γ-point phonons, permittivity and Born charges with their ground state (20 atoms, 48 k-points, further k-points of its own for the field's response): 53 s on 16 vCPUs (Intel Xeon).", "pydefect, finite-size charge corrections, 20 runs: 2 to 4 s each on 4 vCPUs (AMD EPYC), summing to 47 s.", "Its runs, timed or not, include those on the perfect crystal, and the semilocal search for the defect's structures."]}}